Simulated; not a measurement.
{"formula": "BiSbTeSe2", "space_group": "R3m", "property": "the electronic permittivity and Born charges in a chosen functional, on the same structure", "method": {"name": "the electrons' response, starting from the crystal as relaxed in r²SCAN+rVV10", "program": "our DFT code", "settings": {"functional": "r2scan"}, "run_in": "r²SCAN", "as_run": ["Our DFT code calculated the response to a field by perturbation theory in r²SCAN, on the structure from r²SCAN+rVV10."], "by_quantity": ["birefringence: r²SCAN, on the structure from r²SCAN+rVV10, of the electrons alone, at long wavelengths; in size", "electronic permittivity: r²SCAN, on the structure from r²SCAN+rVV10", "refractive index: r²SCAN, on the structure from r²SCAN+rVV10, of the electrons alone, at long wavelengths"], "in_general": "Perturbation theory in the chosen functional, with no U, gives the electrons' response to a uniform field, with local fields and exchange and correlation. The structure and magnetic order stay the ground state's, so a difference between functionals is the electrons' alone. Against about 20 crystals' measurements, the mean permittivity in PBEsol was typically 10% high, in r²SCAN 4% high and in HSE06 2% off, more at narrow gaps. Our DFT code, or in a repeat VASP, gives the permittivity and the Born charges, and our own scripts impose the crystal's symmetry and the charges' sum rule, and take square roots for the indices.", "caveats": ["The real crystal has Bi and Sb mixed on one site, and Te and Se on another. This is an ordered model of it, with one element in each plane."]}, "notes": ["Our DFT code calculated the response to a field by perturbation theory in r²SCAN, on the structure from r²SCAN+rVV10."], "structure": {"cell": {"a": 4.174, "c": 29.811}, "sites": [["Bi", "3a", 0, 0, 0], ["Sb", "3a", 0, 0, 0.2084], ["Te", "3a", 0, 0, 0.817], ["Se", "3a", 0, 0, 0.3854], ["Se", "3a", 0, 0, 0.6035]], "relaxed_in": "r²SCAN+rVV10", "starting_structure": "a calculated one, made by putting other elements into a structure from the Materials Project or the Crystallography Open Database and relaxing it with the learned potential PET-OMat"}, "values": {"electronic_permittivity_in_r²SCAN": 21.08, "refractive_index_in_r²SCAN": 4.592, "birefringence_in_r²SCAN": 1.126}, "notes_on_the_results": {"notes": ["Electronic permittivity ε∞, with the ions held: 24.37 in the plane of a and b and 14.52 along c, with a mean of 21.08. Well below the gap and above the vibrations, the mean gives a refractive index of 4.592, and the birefringence is 1.126, with the lower index for a field along c.", "Born charges in e, as means over directions: Bi +5.91 (principal values +2.91, +7.41 and +7.41), Sb +5.13 (principal values +2.44, +6.48 and +6.48), Te −2.22 (principal values −3.24, −3.24 and −0.19), Se1 −3.83 (principal values −4.94, −4.94 and −1.63), Se2 −4.99 (principal values −5.72, −5.72 and −3.54)."]}, "run_times": {"this_calculation": ["Our DFT code, r²SCAN single point (5 atoms, 338 k-points): 11 s on 4 vCPUs (AMD EPYC).", "Our DFT code, r²SCAN DFPT permittivity and Born charges with their ground state (5 atoms, 338 k-points, 1,352-point k-mesh for the density and further k-points of its own for the field's response): 99 s on 16 vCPUs (Intel Xeon).", "Together these used 27 vCPU-minutes."]}}